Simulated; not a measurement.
{"formula": "MgSO4", "space_group": "Cmcm", "property": "point defect", "of": {"defect": "Mg vacancy"}, "method": {"name": "r²SCAN supercell at one k-point, searched from several starting structures in PBEsol, corrected for its size, and set against HSE06's band edges", "program": "VASP 6.6.1, with our DFT code for the band edges and the permittivity, and pydefect 0.10.1 for the correction", "known_error": "This sort of defect wasn't checked systematically, but donors' levels deeper than 0.1 eV were 0.4 eV from measured ones on average, and anion vacancies' 0.6 eV, and localised holes were up to 0.8 eV too deep; formation energies were 0.5 eV off for Schottky and Frenkel pairs, nearly all in halides, and a like calculation of neutral oxygen vacancies was 0.8 eV off."}, "notes": ["Charges from +2 to −2 were calculated, in a supercell of 96 atoms whose images lie 10.4 Å apart. There, at one mean-value k-point, away from Γ, VASP relaxed 30 defect structures with PBEsol, and then, with r²SCAN, the best at each charge that the defect held. A relaxation stops, often at its first step in the second functional, once it is predicted to gain under 4 meV more in the first or 8 meV in the second, and that gain is counted. One that runs out of steps may have up to 50 meV left. The size correction (after Kumagai and Oba) uses a static permittivity of 5.0 to 8.6 by axis.", "At a charge of 0 or above, the vacancy's holes can bond the anions around it in many ways. So further starting structures brought those anions together, or moved one towards the empty site. The most promising new structures, if any, were also relaxed in r²SCAN, and count where it finds them clearly lower. A still lower one isn't ruled out.", "The remaining notes are on the crystal's structure and ground state.", "The gap in r²SCAN is typically 20 to 30% too narrow, by our tests."], "caution": "Some of these results are doubtful; see the notes after them.", "values": {"host_band_gap_eV": 7.79, "stable_charges": [0, -1, -2], "further_charges_may_be_stable": true, "transition_levels": [{"charges": "0/-1", "above_valence_band_eV": null, "below_conduction_band_eV": null}, {"charges": "-1/-2", "above_valence_band_eV": 2.8, "below_conduction_band_eV": 4.99, "kind": "hole localised at the defect"}], "formation_energy_with_fermi_level_at_valence_band_top_eV": {"0": null, "-1": 4.41, "-2": 7.21}, "formation_energy_with_fermi_level_in_mid_gap_eV": -0.58, "growth_for_these_energies": {"favours_the_defect": "most", "chemical_potentials_from_elements_at_0_K_eV": {"Mg": -6.45}, "in_equilibrium_with": ["O₂ gas at 1000 K and 1 bar", "solid MgS₂O₇ from the Materials Project"]}, "opposite_growth": {"chemical_potentials_from_elements_at_0_K_eV": {"Mg": -3.68}, "in_equilibrium_with": ["elemental S", "solid MgO from the Materials Project"], "adds_to_formation_energy_eV": 2.76}, "unpaired_electrons": {"-1": 1, "-2": 0}, "capture_of_a_carrier": {"charge_before": -1, "captures": "electron", "zero_phonon_line_eV": 4.99, "relaxation_energy_eV": 1.61, "mean_phonon_energy_meV": 107, "huang_rhys_factor": 15.0, "classical_barrier_to_nonradiative_capture_eV": 1.77, "emission_peak_if_radiative_eV": 3.38, "emission_width_at_300_K_eV": 1.0}}, "structure": {"cell": {"a": 5.184, "b": 7.899, "c": 6.464}, "sites": [["Mg", "4a", 0, 0, 0], ["S", "4c", 0, 0.351, 0.25], ["O", "8f", 0, 0.2493, 0.0621], ["O", "8g", 0.2346, 0.4622, 0.25]], "relaxed_in": "r²SCAN", "starting_structure": "a measured one from the Crystallography Open Database"}, "ground_state": {"method": "r²SCAN", "program": "our DFT code", "energy_above_hull_meV_per_atom": 0, "magnetic_order": "none"}, "notes_on_the_results": {"notes": ["Aligned by the mean electrostatic potential, HSE06's valence-band top lies 0.87 eV below r²SCAN's, and its conduction-band bottom 0.38 eV above r²SCAN's, whose gap is 6.53 eV with the supercell's settings. Unless it is said below, a deep level stays put while those edges move, so its depth changes by that edge's shift.", "The level (0/−1) isn't given: a further hole may well be held like the one before it, but this method can't show how deeply. At the level (−1/−2) the hole is localised on a single O (one with 1 S neighbour). Its energy is taken from the orbital that it empties, in the distorted cell with that orbital filled, since r²SCAN would spread it out, and moves with the valence-band top from r²SCAN to HSE06. It isn't known whether the defect can turn positive.", "At a charge of −2, its 6 nearest O (at first 2.01 to 2.14 Å away) move about 0.15 Å outwards. At a charge of −1 the defect has the localised hole. 75% of its orbital is on one O, with 15% in all on two more O nearby. The first O's bond to S, of 1.42 Å, lengthens by 0.12 Å. Farther out, four Mg at 3.14 to 4.30 Å move most, by 0.12 Å outwards.", "At a charge of −1 the defect can capture an electron from the conduction-band bottom, which frees 4.99 eV. The atoms then move, by 1.8 amu^½ Å in mass-weighted distance, and give 1.61 eV to phonons, so the emission peaks at 3.38 eV. Of that relaxation, 0.44 eV is the correction for the cell's size, mostly for the ions' polarisation beyond it. The motion and its forces are only those within the cell. By the forces that set off that motion, the phonons' mean energy is 107 meV, and so the Huang–Rhys factor is 15. That makes the band 0.98 eV wide at half its height in the cold, and 1.00 eV at 300 K. The two states' parabolas cross 1.8 eV up, which is the classical barrier to capture without light. Any error in HSE06's gap passes into these energies. Stiff modes rule the phonons' mean energy, so the Huang–Rhys factor is a lower bound. The electron is taken from its band's edge, though by this method it first traps itself in this crystal, by 1.67 eV, which would lower the zero-phonon line by as much. In our tests in GaN, this method's emission peaks were 0.15 to 0.9 eV too low.", "These further numbers aren't settled. A state at a charge of 0 isn't counted, since this method can't put a further, loosely held hole on the same footing as the trapped first one. If it is counted, then by r²SCAN's own states, at +2, +1, 0, −1 and −2, without the trapped one, (0/−1) lies 1.39 eV above the valence-band top.", "By this method a hole also traps itself in the perfect crystal, by 0.91 eV, so no more than the rest of its depth binds it to the defect.", "These numbers aren't settled, and are only for information. With the Fermi level at the valence-band top, the formation energy came out at 4.16 eV or less at a charge of 0. A bound isn't a run's energy, but that of the next charge with a weakly bound carrier added.", "O₂ is taken as no richer than at 1000 K and 1 bar, and all else is at 0 K. With the Fermi level less than 4.18 eV below the conduction-band bottom its energy is below zero, so it would form until it had pushed the Fermi level back.", "HSE06 often makes so wide a gap too narrow, by a few tenths of an eV or, in the widest, by over 2 eV, so levels may lie further from one edge or both than is given, and one just inside the true gap may be missed. The edges' error also passes into the formation energies of charged states, and of those with a shallow or localised carrier."]}, "run_times": {"this_property": ["Our DFT code, r²SCAN single point (12 atoms, 72 k-points): 6 s on 4 vCPUs (AMD EPYC).", "Our DFT code, HSE06 single point with band energies (12 atoms, 48 k-points, bands at 1 k-point): 16 s on 16 vCPUs (AMD EPYC).", "Our DFT code, r²SCAN single point with band energies (12 atoms, 180 k-points, bands at 4 k-points): 10 s on 4 vCPUs (AMD EPYC).", "Our DFT code, r²SCAN DFPT Γ-point phonons, permittivity and Born charges with their ground state (12 atoms, 72 k-points, further k-points of its own for the field's response): 17 s on 16 vCPUs (AMD EPYC).", "pydefect, finite-size charge corrections, 30 runs: 1 to 5 s each on 4 vCPUs, summing to 80 s.", "Its runs, timed or not, include those on the perfect crystal, and any on an element, but not those behind its hull of competing phases."]}}